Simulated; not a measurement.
{"formula": "W2O2(PO4)(P2O7)", "space_group": "P2_1/c", "property": "orbital make-up of the electronic states", "method": {"name": "r²SCAN+U (U = 3 eV on W), with Löwdin's projections of the states", "program": "our DFT code", "known_error": "In our tests on eleven compounds of Cr to Ni, VASP's U, which acts on other orbitals than our DFT code's, gave the d states 1 to 9 points more of the valence edge, in one made the lowest empty state another band's, and moved the d states' centre up by up to 0.4 eV and the anion's p down by up to 0.6 in the five where those were compared, while another choice of orbitals often changes a share by 10 to 60% of itself."}, "notes": ["Our DFT code projects the states on free atoms' orbitals, made orthogonal by Löwdin's method, and our own script averages over energy, so counts and shares are approximate.", "A shell's centre is the mean energy of the middle 80% of its filled states, over all its element's atoms, and its marks are the means around their 10% and 90% points. Its count includes its share of the bonds, so a formally empty shell has one too.", "What a shell has below the lowest energy that is counted, as in the 2s bands of N, O and F, is left out, so its count can be short.", "Energies are from the valence-band top, and states are counted down to −12 eV. A shell may have gaps between its marks, so its centre is a mean and needn't be a level. Weight in a distant band can pull a mark far out, and the centre too.", "The U lowers the filled states of the shell that it acts on and raises the empty ones, so these figures depend on its size.", "The shares of the highest filled and the lowest empty state are means over any states that are degenerate with them. Those within 0.3 eV can differ, since a flatter band nearby can outweigh that state.", "The rest of the states lies in shells that aren't named, such as most elements' outer s, or in no orbital, as between the atoms. Most metals' empty p shells aren't projected on, so their neighbours' counts and shares take in part of that weight.", "These states are calculated without spin–orbit coupling, which would split W 5d.", "The remaining notes are on the crystal's structure and ground state.", "The gap in r²SCAN+U may be too narrow, but a U on Mo or W can also open a gap in a crystal that is really a metal.", "The magnetic orders were compared without spin–orbit coupling, which is strong on W, and can change which is lowest.", "r²SCAN+U can choose the wrong magnetic order, or give one to a crystal that really has none.", "A U can give moments to a compound with one d electron that really has none, as it does the metal SrVO₃, and VO₂, whose ions really pair."], "caution": "The crystal's structure or ground state is in some doubt; see the notes after the results.", "structure": {"cell": {"a": 9.817, "b": 18.874, "c": 6.346, "beta": 107.18}, "sites": [["W", "4e", 0.0652, 0.1629, 0.3912], ["W", "4e", 0.3861, 0.6273, 0.8165], ["P", "4e", 0.0391, 0.6737, 0.6555], ["P", "4e", 0.2995, 0.5901, 0.2697], ["P", "4e", 0.3081, 0.0346, 0.5132], ["O", "4e", 0.0401, 0.1476, 0.6881], ["O", "4e", 0.0459, 0.1494, 0.0725], ["O", "4e", 0.0734, 0.7475, 0.1736], ["O", "4e", 0.1453, 0.6067, 0.2113], ["O", "4e", 0.1606, 0.0652, 0.4339], ["O", "4e", 0.185, 0.6332, 0.7166], ["O", "4e", 0.2121, 0.2138, 0.4622], ["O", "4e", 0.3224, 0.5076, 0.2387], ["O", "4e", 0.3446, 0.5152, 0.8534], ["O", "4e", 0.3778, 0.6279, 0.1232], ["O", "4e", 0.3819, 0.6038, 0.5124], ["O", "4e", 0.4178, 0.0948, 0.587], ["O", "4e", 0.4233, 0.7141, 0.8144]], "relaxed_in": "r²SCAN+U (U = 3 eV on W)", "starting_structure": "a calculated one from the Materials Project"}, "values": {"filled_shells": {"W 5d": {"electrons_per_atom": 3.1, "centre_eV": -5.68, "lower_mark_eV": -9.1, "upper_mark_eV": -1.8}, "P 3p": {"electrons_per_atom": 1.0, "centre_eV": -7.36, "lower_mark_eV": -9.5, "upper_mark_eV": -4.1}, "O 2p": {"electrons_per_atom": 4.8, "centre_eV": -4.9, "lower_mark_eV": -8.6, "upper_mark_eV": -2.7}}, "shares_within_0.3_eV_of_the_valence_band_top_percent": {"W 5d": 58, "O 2p": 36, "P 3p": 2, "the rest": 4}, "shares_within_0.3_eV_of_the_conduction_band_bottom_percent": {"W 5d": 68, "O 2p": 25, "P 3p": 3, "the rest": 4}, "shares_of_the_highest_filled_state_percent": {"W 5d": 57, "O 2p": 38, "P 3p": 2, "the rest": 3}, "shares_of_the_lowest_empty_state_percent": {"W 5d": 68, "O 2p": 24, "P 3p": 3, "the rest": 5}}, "ground_state": {"method": "r²SCAN+U", "program": "our DFT code", "energy_above_hull_meV_per_atom": 4, "magnetic_order": "antiferromagnetic"}, "notes_on_the_results": {"notes": ["The remaining notes are on the crystal's structure and ground state.", "The electrons with a U may settle in several states, and this is the lowest that a search found in this cell."]}, "run_times": {"this_property": ["Our DFT code, r²SCAN+U single point with density of states (72 atoms, 36 k-points, 162-point k-mesh for the density of states, spin-polarised): 39 min on 16 vCPUs (Intel Xeon)."]}}